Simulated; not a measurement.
{"series": "one dangling bond's passivants (at H106, a dangling bond on Si, backed by two Si and one O) in a stack of La-doped HfO₂/SiO₂ on Si(001), by the passivant", "what_changes": "the passivant", "about": "These values are gathered from the members' own records, and the series may have further members that aren't given here. A pair of members is compared in the methods that have both. The methods disagree on it if two put it in opposite orders, each by more than any stated margin, and it's otherwise too close to tell if one is within that margin. Signs are counted likewise. A percentage is null where the mean size is within the margin. Agreement between methods doesn't show that they're right.", "quantities": [{"quantity": "the binding energy against the free atoms or radicals, in eV, with the Fermi level at mid-gap in Si", "methods_and_checks": ["Plane-wave PAW DFT, with waves that fade out about a cutoff of 510 eV and end at 561, the one k-point (¼, ¼, ¼) and 0.01 eV of Gaussian smearing. The meta-GGA r²SCAN and the screened hybrid HSE06 each relaxed all the atoms, at a fixed lattice. The learned potential PET-MAD proposed the forms. Each defect is in its lowest held charge, and a group such as OH is whole unless a note says otherwise. A layer's band edges are calculated apart, in the same functional on a k-mesh, and lined up by the potential at its inner atoms. They are the bulk material's, and lack a thin layer's confinement, though a monolayer's are those of the lone sheet. A crystal's have r²SCAN's shift from spin–orbit coupling, which nothing else has, and a glass's lie in the tails of its bands. Against 10 measured activation energies of H₂'s reaction with dangling bonds and of the H's loss, with zero-point terms, HSE06 was 0.35 eV off on average (16% of their size). That missed our marks, but beat predicting no change between like cases. The others' mean misses were: HISS 0.36 eV (17%), r²SCAN 0.39 eV (18%). At the Si and Ge of a channel, its barriers counted from H₂ in the gas were on average 0.33 eV too low (21%), and its energies to free an H atom 0.48 eV too high (18%). Some of the measured barriers count from H₂ dissolved in the oxide, which could move that first error by 0.1 eV (6%) either way. Those are all in Si, SiGe, SiC or SiO₂, and no other material's, passivant's or step's energy was checked. r²SCAN's anharmonic X–H stretches were on average 2.6% from 12 measured ones, some of them on free surfaces. That failed our check, as it did no better between like cases than predicting no change. Against 10 measured levels of dangling bonds at Si and SiC under SiO₂, HSE06 was 0.58 eV off on average (28% of the gap). That failed our check, as it did no better between like cases than predicting no change. On Si its +1/0 levels were on average 0.31 eV too low (28%), and its 0/−1 levels 0.13 eV too high (12%). On SiC those of a C adatom over a second-layer C, which may not be the measured centre, were 2.01 eV too high (62%). Against 46 measured levels of main-group defects in bulk crystals, placed in the middle of such stacks' channels, HSE06 gave a value for 43, and was 0.13 eV off on average (7% of the gap). That missed our marks, but beat predicting no change between like cases. Against 24 measured levels of transition metals placed likewise, HSE06 was 0.18 eV off on average (13% of the gap). That passed our check. Against 9 measured levels in insulators, which are less surely assigned, HSE06 gave a value for 7, and was 0.54 eV off on average (8% of the insulator's calculated gap), mostly too low. That missed our marks, but beat predicting no change between like cases. Against 36 measured valence offsets at insulators, HSE06 was 0.73 eV off on average (36% of their size), mostly too low. That missed our marks, but beat predicting no change between like cases. HSE06's isotropic hyperfine couplings were a median of 22% from 9 measured ones. That missed our marks, but beat predicting no change between like cases."], "members": [{"member": "F", "note": "The stack was built round an H atom at this site, so a larger passivant may have less room than one that was there as the insulator grew.", "HSE06": 6.17, "HISS": 6.29, "r²SCAN": 6.3}, {"member": "H", "HSE06": 3.64, "HISS": 3.71, "r²SCAN": 3.66}], "agreement": {"margin": 0.05, "all methods": {"on_each_member's_sign": {"agree": 2, "disagree": 0}, "on_each_pair's_order": {"agree": 1, "disagree": 0}}, "HISS against HSE06": {"on_each_member's_sign": {"agree": 2, "disagree": 0}, "on_each_pair's_order": {"agree": 1, "disagree": 0}, "mean_difference": 0.095, "mean_absolute_difference_as_percent_of_the_mean_size": 1.9, "mean_absolute_difference_in_changes_between_members_as_percent_of_their_mean_size": 2.0}, "r²SCAN against HSE06": {"on_each_member's_sign": {"agree": 2, "disagree": 0}, "on_each_pair's_order": {"agree": 1, "disagree": 0}, "mean_difference": 0.075, "mean_absolute_difference_as_percent_of_the_mean_size": 1.5, "mean_absolute_difference_in_changes_between_members_as_percent_of_their_mean_size": 4.3}}}, {"quantity": "the energy that passivation takes up, in eV, with atoms exchanged with their elements and the Fermi level at mid-gap in Si", "methods_and_checks": ["Plane-wave PAW DFT, with waves that fade out about a cutoff of 510 eV and end at 561, the one k-point (¼, ¼, ¼) and 0.01 eV of Gaussian smearing. The meta-GGA r²SCAN and the screened hybrid HSE06 each relaxed all the atoms, at a fixed lattice. The learned potential PET-MAD proposed the forms. Each defect is in its lowest held charge, and a group such as OH is whole unless a note says otherwise. A layer's band edges are calculated apart, in the same functional on a k-mesh, and lined up by the potential at its inner atoms. They are the bulk material's, and lack a thin layer's confinement, though a monolayer's are those of the lone sheet. A crystal's have r²SCAN's shift from spin–orbit coupling, which nothing else has, and a glass's lie in the tails of its bands. Against 10 measured activation energies of H₂'s reaction with dangling bonds and of the H's loss, with zero-point terms, HSE06 was 0.35 eV off on average (16% of their size). That missed our marks, but beat predicting no change between like cases. The others' mean misses were: HISS 0.36 eV (17%), r²SCAN 0.39 eV (18%). At the Si and Ge of a channel, its barriers counted from H₂ in the gas were on average 0.33 eV too low (21%), and its energies to free an H atom 0.48 eV too high (18%). Some of the measured barriers count from H₂ dissolved in the oxide, which could move that first error by 0.1 eV (6%) either way. Those are all in Si, SiGe, SiC or SiO₂, and no other material's, passivant's or step's energy was checked. r²SCAN's anharmonic X–H stretches were on average 2.6% from 12 measured ones, some of them on free surfaces. That failed our check, as it did no better between like cases than predicting no change. Against 10 measured levels of dangling bonds at Si and SiC under SiO₂, HSE06 was 0.58 eV off on average (28% of the gap). That failed our check, as it did no better between like cases than predicting no change. On Si its +1/0 levels were on average 0.31 eV too low (28%), and its 0/−1 levels 0.13 eV too high (12%). On SiC those of a C adatom over a second-layer C, which may not be the measured centre, were 2.01 eV too high (62%). Against 46 measured levels of main-group defects in bulk crystals, placed in the middle of such stacks' channels, HSE06 gave a value for 43, and was 0.13 eV off on average (7% of the gap). That missed our marks, but beat predicting no change between like cases. Against 24 measured levels of transition metals placed likewise, HSE06 was 0.18 eV off on average (13% of the gap). That passed our check. Against 9 measured levels in insulators, which are less surely assigned, HSE06 gave a value for 7, and was 0.54 eV off on average (8% of the insulator's calculated gap), mostly too low. That missed our marks, but beat predicting no change between like cases. Against 36 measured valence offsets at insulators, HSE06 was 0.73 eV off on average (36% of their size), mostly too low. That missed our marks, but beat predicting no change between like cases. HSE06's isotropic hyperfine couplings were a median of 22% from 9 measured ones. That missed our marks, but beat predicting no change between like cases."], "members": [{"member": "F", "note": "The stack was built round an H atom at this site, so a larger passivant may have less room than one that was there as the insulator grew.", "HSE06": -5.39, "HISS": -5.64, "r²SCAN": -5.45}, {"member": "H", "HSE06": -1.37, "HISS": -1.44, "r²SCAN": -1.32}], "agreement": {"margin": 0.05, "all methods": {"on_each_member's_sign": {"agree": 2, "disagree": 0}, "on_each_pair's_order": {"agree": 1, "disagree": 0}}, "HISS against HSE06": {"on_each_member's_sign": {"agree": 2, "disagree": 0}, "on_each_pair's_order": {"agree": 1, "disagree": 0}, "mean_difference": -0.16, "mean_absolute_difference_as_percent_of_the_mean_size": 4.7, "mean_absolute_difference_in_changes_between_members_as_percent_of_their_mean_size": 4.5}, "r²SCAN against HSE06": {"on_each_member's_sign": {"agree": 2, "disagree": 0}, "on_each_pair's_order": {"agree": 1, "disagree": 0}, "mean_difference": -0.005, "mean_absolute_difference_as_percent_of_the_mean_size": 1.6, "mean_absolute_difference_in_changes_between_members_as_percent_of_their_mean_size": 2.7}}}]}